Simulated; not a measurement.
{"material": "Ta(110) on TiSi₂(010) (C49 structure)", "family": "metal films on ceramics with which they would react", "design": {"metal": "Ta(110)", "substrate": "C49-TiSi2(010)"}, "interface": "Ta(110) on TiSi₂(010) (C49 structure)", "metal_structure": "bcc", "model": "A clean film on a clean face, at 0 K. It is strained to a common cell with at least six of its atoms to a layer, and never to a smaller one or a multiple of that, even where the two lattices match, so it usually meets the face at many different sites. The work of adhesion is the work to part them, or twice the metal's surface energy if that is less. The contact angle follows from it by the Young–Dupré equation.", "method": "r²SCAN+rVV10 with PAW at 450 eV, in the DFT code. The learned potential PET-MAD searched for the face's reconstruction and the film's placing, and DFT relaxed the lowest that it found, with the ceramic's lower half held and the film's outer layers rigid. There is no dipole correction. Each material's crystal and surface energy, and an insulator's band edges, were calculated once beforehand, and aren't among this design's timed runs.", "check_against_measurements": {"summary": "This method failed its check. On 45 pairs that would react, changes in the work of adhesion were 1.3 J/m² from those of liquid drops, mostly read at second hand, where 0.45 was allowed and predicting none gives 0.94. Under half of the large changes had the right sign. The drops' works were divided by 0.78, for temperature. A real drop lies on the products of its reaction, while this film lies on the unreacted crystal. The angle was not scored, and the height and any barrier are unchecked.", "properties": {}}, "work_of_adhesion_J_per_m2": 4.28, "work_to_part_J_per_m2": 4.28, "work_to_part_before_sides_relax_J_per_m2": 4.67, "work_to_part_by_PET_MAD_J_per_m2": 3.86, "given_back_as_sides_relax_J_per_m2": {"film": 0.16, "ceramic": 0.24}, "contact_angle_degrees": 60, "metal_surface_energy_J_per_m2": 2.86, "ceramic_surface_energy_mean_of_both_faces_J_per_m2": 2.02, "first_layer_above_highest_ceramic_atom_angstrom": 1.91, "first_layer_to_nearest_ceramic_atom": {"Ta–Si": {"least_angstrom": 2.48, "mean_angstrom": 2.57, "film_atoms": 10, "film_atoms_near_the_least": 10, "near_means_within_angstrom": 0.35}, "Ta–Ti": {"least_angstrom": 2.89, "mean_angstrom": 3.1, "film_atoms": 10, "film_atoms_near_the_least": 9, "near_means_within_angstrom": 0.35}}, "in_the_top_angstrom_of_a_cell_of_the_bare_face": "1 Si and 1 Ti", "area_angstrom2": 75.3, "film_principal_strains": [0.0165, -0.0357], "angle_as_laid_between_film_shortest_in_plane_bond_and_face_shortest_repeat_degrees": 7.2, "k_mesh": [4, 3, 1], "crystals": ["TiSi₂ is indexed in Cmcm, with a = 3.521 Å, b = 13.469 Å, c = 3.562 Å, as DFT relaxed it. It started from the Materials Project's entry mp-1077503, which PET-MAD relaxed first."], "structure_relaxed_by_PET_MAD": {"cell_angstrom": [[7.043, 3.562, 0.0], [-7.043, 7.125, 0.0], [0.0, 0.0, 32.059]], "elements": ["Si", "Si", "Si", "Si", "Si", "Si", "Ti", "Ti", "Ti", "Ti", "Ti", "Ti", "Si", "Si", "Si", "Si", "Si", "Si", "Si", "Si", "Si", "Si", "Si", "Si", "Ti", "Ti", "Ti", "Ti", "Ti", "Ti", "Si", "Si", "Si", "Si", "Si", "Si", "Si", "Si", "Si", "Si", "Si", "Si", "Ti", "Ti", "Ti", "Ti", "Ti", "Ti", "Si", "Si", "Si", "Si", "Si", "Si", "Si", "Si", "Si", "Si", "Si", "Si", "Ti", "Ti", "Ti", "Ti", "Ti", "Ti", "Si", "Si", "Si", "Si", "Si", "Si", "Ta", "Ta", "Ta", "Ta", "Ta", "Ta", "Ta", "Ta", "Ta", "Ta", "Ta", "Ta", "Ta", "Ta", "Ta", "Ta", "Ta", "Ta", "Ta", "Ta", "Ta", "Ta", "Ta", "Ta", "Ta", "Ta", "Ta", "Ta", "Ta", "Ta", "Ta", "Ta", "Ta", "Ta", "Ta", "Ta", "Ta", "Ta", "Ta", "Ta"], "positions_angstrom": [[-3.527, 4.448, 5.5], [-3.527, 8.01, 5.5], [-0.005, 0.886, 5.5], [-0.005, 4.448, 5.5], [-0.005, 8.01, 5.5], [3.516, 4.448, 5.5], [-1.765, 6.23, 5.985], [-1.765, 9.792, 5.985], [1.756, 2.667, 5.985], [1.756, 6.23, 5.985], [-5.286, 6.23, 5.985], [-1.765, 2.667, 5.985], [-1.764, 4.451, 7.952], [-1.764, 8.013, 7.952], [-5.285, 8.013, 7.952], [1.758, 4.451, 7.952], [1.758, 8.013, 7.952], [5.279, 4.451, 7.952], [-3.524, 6.232, 7.958], [3.519, 2.67, 7.958], [-0.003, 2.67, 7.958], [-0.003, 6.232, 7.958], [-0.003, 9.795, 7.958], [3.519, 6.232, 7.958], [-3.522, 4.452, 9.954], [-3.522, 8.015, 9.954], [-0.001, 0.89, 9.954], [-0.001, 4.452, 9.954], [-0.001, 8.015, 9.954], [3.52, 4.452, 9.954], [-1.761, 6.234, 10.545], [5.282, 2.672, 10.545], [1.761, 2.672, 10.545], [1.761, 6.234, 10.545], [-5.282, 6.234, 10.545], [-1.761, 2.672, 10.545], [-1.769, 4.448, 12.128], [-1.75, 8.012, 12.142], [1.773, 0.894, 12.127], [1.763, 4.446, 12.129], [1.753, 8.017, 12.141], [5.283, 4.459, 12.129], [-3.519, 6.233, 12.746], [3.549, 2.673, 12.742], [0.004, 2.672, 12.754], [-0.001, 6.218, 12.74], [0.006, 9.812, 12.74], [3.5, 6.233, 12.743], [-3.564, 4.459, 14.741], [-3.473, 8.014, 14.74], [0.01, 0.901, 14.726], [-0.003, 4.448, 14.726], [0.002, 8.018, 14.707], [3.525, 4.456, 14.742], [-1.765, 6.194, 14.76], [-1.74, 9.821, 14.76], [1.799, 2.668, 14.716], [1.744, 6.218, 14.759], [-5.273, 6.279, 14.76], [-1.795, 2.682, 14.717], [-1.862, 4.361, 16.739], [-1.677, 7.97, 16.7], [-5.175, 8.108, 16.739], [1.782, 4.37, 16.729], [1.678, 8.065, 16.699], [5.266, 4.538, 16.73], [-3.516, 6.234, 17.526], [3.75, 2.625, 17.405], [0.002, 2.673, 16.771], [-0.011, 6.154, 17.383], [0.013, 9.879, 17.382], [3.294, 6.289, 17.403], [2.621, 13.742, 19.591], [4.131, 11.332, 19.472], [5.665, 8.864, 19.421], [-0.002, 13.357, 19.328], [1.374, 10.727, 19.422], [2.908, 8.257, 19.47], [-2.627, 12.965, 19.586], [-1.531, 10.395, 19.411], [7.042, 11.578, 19.368], [1.529, 16.318, 19.409], [3.519, 15.136, 21.868], [4.912, 12.648, 21.834], [6.337, 10.162, 21.802], [0.709, 14.778, 21.792], [2.085, 12.242, 21.845], [3.52, 9.793, 21.823], [-2.089, 14.469, 21.842], [-0.712, 11.934, 21.79], [0.704, 9.426, 21.803], [2.128, 6.938, 21.833], [2.814, 13.712, 24.228], [4.222, 11.218, 24.228], [5.631, 8.724, 24.228], [-0.004, 13.355, 24.228], [1.405, 10.862, 24.228], [2.814, 8.368, 24.228], [-2.821, 12.999, 24.228], [-1.412, 10.505, 24.228], [7.039, 11.574, 24.228], [1.405, 16.205, 24.228], [3.518, 15.136, 26.558], [4.926, 12.643, 26.558], [6.335, 10.149, 26.558], [0.701, 14.78, 26.558], [2.109, 12.286, 26.558], [3.518, 9.793, 26.558], [-2.116, 14.424, 26.558], [-0.708, 11.93, 26.558], [0.701, 9.437, 26.558], [2.109, 6.943, 26.558]]}, "structure_relaxed_by_DFT": {"cell_angstrom": [[7.043, 3.562, 0.0], [-7.043, 7.125, 0.0], [0.0, 0.0, 32.059]], "elements": ["Si", "Si", "Si", "Si", "Si", "Si", "Ti", "Ti", "Ti", "Ti", "Ti", "Ti", "Si", "Si", "Si", "Si", "Si", "Si", "Si", "Si", "Si", "Si", "Si", "Si", "Ti", "Ti", "Ti", "Ti", "Ti", "Ti", "Si", "Si", "Si", "Si", "Si", "Si", "Si", "Si", "Si", "Si", "Si", "Si", "Ti", "Ti", "Ti", "Ti", "Ti", "Ti", "Si", "Si", "Si", "Si", "Si", "Si", "Si", "Si", "Si", "Si", "Si", "Si", "Ti", "Ti", "Ti", "Ti", "Ti", "Ti", "Si", "Si", "Si", "Si", "Si", "Si", "Ta", "Ta", "Ta", "Ta", "Ta", "Ta", "Ta", "Ta", "Ta", "Ta", "Ta", "Ta", "Ta", "Ta", "Ta", "Ta", "Ta", "Ta", "Ta", "Ta", "Ta", "Ta", "Ta", "Ta", "Ta", "Ta", "Ta", "Ta", "Ta", "Ta", "Ta", "Ta", "Ta", "Ta", "Ta", "Ta", "Ta", "Ta", "Ta", "Ta"], "positions_angstrom": [[-3.527, 4.448, 5.5], [-3.527, 8.01, 5.5], [-0.005, 0.886, 5.5], [-0.005, 4.448, 5.5], [-0.005, 8.01, 5.5], [3.516, 4.448, 5.5], [-1.765, 6.23, 5.985], [-1.765, 9.792, 5.985], [1.756, 2.667, 5.985], [1.756, 6.23, 5.985], [-5.286, 6.23, 5.985], [-1.765, 2.667, 5.985], [-1.764, 4.451, 7.952], [-1.764, 8.013, 7.952], [-5.285, 8.013, 7.952], [1.758, 4.451, 7.952], [1.758, 8.013, 7.952], [5.279, 4.451, 7.952], [-3.524, 6.232, 7.958], [3.519, 2.67, 7.958], [-0.003, 2.67, 7.958], [-0.003, 6.232, 7.958], [-0.003, 9.795, 7.958], [3.519, 6.232, 7.958], [-3.522, 4.452, 9.954], [-3.522, 8.015, 9.954], [-0.001, 0.89, 9.954], [-0.001, 4.452, 9.954], [-0.001, 8.015, 9.954], [3.52, 4.452, 9.954], [-1.761, 6.234, 10.545], [5.282, 2.672, 10.545], [1.761, 2.672, 10.545], [1.761, 6.234, 10.545], [-5.282, 6.234, 10.545], [-1.761, 2.672, 10.545], [-1.766, 4.451, 12.134], [-1.757, 8.014, 12.14], [1.763, 0.893, 12.134], [1.758, 4.45, 12.131], [1.754, 8.016, 12.14], [5.282, 4.455, 12.131], [-3.523, 6.234, 12.71], [3.534, 2.675, 12.715], [-0.001, 2.672, 12.727], [-0.001, 6.225, 12.709], [-0.002, 9.805, 12.709], [3.506, 6.23, 12.714], [-3.564, 4.456, 14.726], [-3.481, 8.013, 14.726], [0.012, 0.893, 14.733], [-0.014, 4.451, 14.734], [-0.002, 8.015, 14.696], [3.52, 4.453, 14.739], [-1.771, 6.206, 14.732], [-1.746, 9.808, 14.745], [1.786, 2.671, 14.711], [1.743, 6.222, 14.744], [-5.274, 6.262, 14.732], [-1.788, 2.673, 14.711], [-1.866, 4.373, 16.705], [-1.675, 7.96, 16.675], [-5.179, 8.095, 16.706], [1.786, 4.371, 16.722], [1.672, 8.07, 16.675], [5.257, 4.535, 16.721], [-3.524, 6.233, 17.52], [3.769, 2.593, 17.402], [-0.0, 2.672, 16.787], [0.001, 6.19, 17.375], [-0.004, 9.84, 17.374], [3.271, 6.314, 17.402], [2.607, 13.735, 19.55], [4.133, 11.345, 19.448], [5.656, 8.876, 19.392], [-0.002, 13.357, 19.302], [1.384, 10.714, 19.391], [2.907, 8.245, 19.448], [-2.612, 12.977, 19.547], [-1.518, 10.409, 19.411], [7.042, 11.577, 19.376], [1.516, 16.305, 19.411], [3.519, 15.138, 21.838], [4.912, 12.658, 21.82], [6.332, 10.161, 21.787], [0.714, 14.784, 21.776], [2.084, 12.248, 21.827], [3.519, 9.795, 21.809], [-2.088, 14.465, 21.827], [-0.719, 11.93, 21.776], [0.707, 9.428, 21.787], [2.127, 6.931, 21.82], [2.816, 13.713, 24.133], [4.225, 11.219, 24.133], [5.633, 8.725, 24.133], [-0.001, 13.356, 24.133], [1.408, 10.863, 24.133], [2.816, 8.369, 24.133], [-2.818, 13.0, 24.133], [-1.41, 10.506, 24.133], [7.042, 11.575, 24.133], [1.408, 16.206, 24.133], [3.52, 15.138, 26.463], [4.929, 12.644, 26.463], [6.338, 10.15, 26.463], [0.703, 14.781, 26.463], [2.112, 12.288, 26.463], [3.52, 9.794, 26.463], [-2.114, 14.425, 26.463], [-0.705, 11.931, 26.463], [0.703, 9.438, 26.463], [2.112, 6.944, 26.463]]}, "notes_on_the_results": {"warnings": ["The ceramic's top, from which the height is taken, is at its highest Si, and 0.34 Å above the bare face's. Of the atoms in its outer 1 Å, 5 of 6 Si have risen by 0.19 to 0.34 Å and 1 of 6 Si has sunk by 0.39 Å. The rest have kept their heights within 0.1 Å.", "The ceramic itself would cleave for less than the work of adhesion, at 4.03 J/m².", "By PET-MAD's energies of known phases, these two would react, by 0.40 eV an atom. This is their contact before any new phase has grown."]}, "run_times": ["search of a film's placings with PET-MAD (112 atoms): 83 s on 16 vCPUs (AMD EPYC).", "r²SCAN+rVV10 relaxation of a slab, 5 runs (40 to 112 atoms): 36 to 619 s each on 16 vCPUs (Intel Xeon)."]}